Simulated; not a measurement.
{"material": "amorphous SiO₂/largely crystalline HfO₂ with an oxide layer of 75% Tl and 25% Al", "family": "dipole layers between amorphous silica and largely crystalline hafnia", "design": {"dopant": "Al", "codopant": "Tl", "share": 75}, "added_cations_1e14_per_cm2": {"Al": 1.81, "Tl": 5.44}, "method": "Learned potentials made this structure. NEP89 quenched the two films, and PET-MAD relaxed them, and then, with every mass set to 25 u, melted the middle of the stack at 5000 K, held it at 3200 K for 4.5 ps, cooled it to 1400 K in 9 ps and then to 100 K, and relaxed it. r²SCAN at 500 eV (PAW, Γ point, dipole correction) then relaxed it for up to 12 steps, towards 0.12 eV/Å. Atoms tagged 0 stayed where the potentials put them, and those tagged 2 moved as one body. The undoped stacks' and crystalline oxides' values were calculated beforehand in the DFT code, with the same PAW files. A threshold shift is the vacuum step of a blank, which is the same stack with a layer of HfO₂, less this stack's.", "check_against_measurements": "This method missed its check: for six elements, differences between mean shifts were 0.32 V off, where 0.25 was allowed and predicting no change gives 0.44. That supports a large change's direction, and not its size. The other quantities are unchecked. Measured with Al alone, in other stacks: +40 mV for each 10¹⁴/cm² (Suarez-Segovia et al., IEEE Electron Device Letters), and +0.12 V for 0.56 nm of its oxide (Zheng et al., IEEE Transactions on Electron Devices, 2022). No measured shift was compared for Tl.", "limits": "There is no silicon channel, gate metal or fixed charge, and the layer was put at the interface by hand. The potentials have no explicit long-range electrostatics. PET-MAD's energies favour large dipoles more than r²SCAN's do, so it probably exaggerates differences between layers. The slab's free faces can set its gap. The melt's height is fixed by an assumed volume for each oxide, which the added thickness mostly repeats.", "note": "This is one small glass. Its step scatters from glass to glass by 0.6 to 1.2 V, depending on the layer, so only the mean of many is a prediction. A state's shares are as the DFT code divides it among the atoms, and another division would give other shares.", "zero_of_the_shifts": "The blank only adds HfO₂ to HfO₂, which should shift nothing, yet its vacuum step lies 0.26 ± 0.05 V from that of the stack with no layer, for an unknown cause. So the zero of these shifts is unsure by about that much, and those from the blank were mostly more negative than the measured ones.", "threshold_shift_of_all_cells_V": {"mean": -1.077, "standard_error": 0.091, "cells": 123, "mean_from_the_stack_with_no_layer": -0.815}, "r2SCAN": {"vacuum_step_hafnia_less_silica_eV": -0.835, "slab_gap_eV": 3.188, "highest_filled_state_shares": {"Si": 0.01, "O": 0.74, "Hf": 0.03, "Tl": 0.22, "Al": 0.0}, "lowest_empty_state_shares": {"Si": 0.01, "O": 0.28, "Hf": 0.04, "Tl": 0.67, "Al": 0.01}, "threshold_shift_V": -0.781, "largest_force_left_eV_per_angstrom": 0.112, "dopants": {"Al": {"effective_coordination_number": 3.96, "oxygen_bond_angstrom": 1.765, "share_of_its_oxygens_on_Si": 0.12, "share_of_its_oxygens_on_Hf": 0.88}, "Tl": {"effective_coordination_number": 2.5, "oxygen_bond_angstrom": 2.542, "share_of_its_oxygens_on_Si": 0.19, "share_of_its_oxygens_on_Hf": 0.81}}, "Si_O_Si_bridges": 47, "oxygens_on_one_Si": 2, "O_O_bonds": 0}, "structure_from_the_learned_potentials": {"cell_angstrom": [10.5, 10.5, 29.0], "elements": "Si O Si O O O O O O Si O O O O Si Si O Si O Si O O O O Si O Si Si O O Si O O Si Si Si O O O Si O Si O O O Si Si Si Si O O O O O O O O O O O Si Si O O Si O O Si O O O O Hf O O O O O O O O O O O Hf Hf Hf O Hf O O O O O Hf Hf O O Hf O Hf O O O Hf O O O O Hf Hf O O Hf O O O O Hf Hf O O Hf Hf O O Hf O O Hf O O O Hf Hf O O O Hf O Hf O Hf O Tl Tl O Al O Tl Tl Al Tl Tl O O O O", "tags": "11101010110010101110000110000110000010011010110111100110111000100001110011112122211211121222111221212222121122212221211121121112211112211221222211111111111111", "positions_angstrom": [[6.187, 9.814, 10.76], [10.226, 1.018, 10.156], [2.694, 8.681, 11.56], [9.895, 1.526, 6.152], [6.134, 2.661, 12.248], [2.95, 8.216, 5.43], [3.883, 8.28, 12.5], [3.954, 6.67, 8.855], [8.644, 2.038, 12.045], [9.837, 0.994, 11.739], [7.539, 0.433, 5.384], [5.524, 9.154, 5.355], [9.414, 9.958, 12.028], [8.316, 4.594, 7.796], [8.275, 8.921, 12.558], [4.426, 3.384, 8.678], [3.531, 1.905, 12.461], [7.238, 4.483, 8.975], [1.974, 2.119, 10.477], [0.412, 2.685, 6.695], [1.203, 8.597, 7.342], [1.874, 0.763, 8.32], [1.94, 2.366, 6.279], [7.468, 5.813, 9.917], [8.39, 5.96, 11.261], [10.326, 4.081, 6.13], [7.068, 9.426, 5.825], [8.041, 10.284, 8.425], [0.317, 2.795, 8.324], [5.545, 8.569, 9.964], [2.109, 1.309, 11.89], [9.375, 7.399, 7.376], [2.1, 6.208, 6.924], [9.219, 7.242, 5.758], [4.06, 9.236, 6.085], [2.875, 1.327, 7.13], [0.643, 1.512, 12.609], [3.12, 4.274, 8.35], [8.546, 5.795, 5.433], [7.57, 3.146, 11.611], [6.791, 9.522, 12.235], [1.636, 7.568, 6.152], [8.202, 7.412, 11.935], [5.764, 4.244, 8.325], [7.513, 3.241, 10.001], [4.832, 2.041, 11.468], [8.265, 1.59, 6.261], [4.212, 8.246, 9.092], [0.617, 6.857, 10.502], [4.534, 3.046, 10.252], [7.533, 10.223, 9.932], [0.289, 7.352, 5.225], [3.415, 0.221, 6.086], [9.983, 5.823, 11.032], [2.962, 8.784, 9.941], [9.588, 9.929, 8.089], [7.938, 4.65, 12.184], [5.175, 0.569, 10.877], [8.559, 8.859, 14.122], [7.849, 1.303, 7.84], [10.303, 8.498, 8.139], [2.657, 5.803, 8.399], [1.518, 5.967, 9.515], [7.112, 9.356, 7.457], [8.732, 4.411, 6.252], [4.313, 8.902, 7.636], [8.168, 8.371, 5.224], [0.944, 1.669, 9.304], [2.172, 10.208, 11.842], [10.399, 8.047, 9.672], [4.19, 2.051, 7.776], [7.878, 3.098, 5.759], [4.06, 9.989, 18.324], [2.566, 8.897, 19.146], [9.318, 5.582, 18.089], [6.424, 7.091, 14.801], [0.68, 4.198, 23.775], [5.722, 3.367, 18.471], [4.181, 4.198, 23.775], [0.681, 9.447, 23.776], [9.433, 1.789, 21.766], [9.18, 0.243, 18.083], [7.488, 8.508, 16.667], [7.681, 9.446, 23.775], [7.51, 9.669, 18.309], [5.545, 7.313, 16.542], [6.065, 6.959, 19.684], [4.182, 9.447, 23.775], [2.321, 6.973, 19.557], [5.932, 9.764, 21.956], [5.93, 1.791, 21.766], [9.432, 9.764, 21.955], [3.769, 8.414, 16.642], [4.161, 6.2, 20.009], [0.13, 5.622, 16.426], [2.431, 8.296, 23.346], [4.178, 7.006, 23.713], [7.822, 8.202, 19.635], [9.432, 3.047, 23.348], [0.209, 3.772, 15.851], [4.182, 5.632, 22.245], [7.684, 4.197, 23.776], [7.684, 7.005, 23.716], [4.183, 1.757, 23.722], [9.486, 6.956, 19.567], [2.431, 4.516, 21.957], [0.437, 0.439, 20.14], [9.104, 6.28, 15.396], [9.432, 4.511, 21.953], [5.932, 3.046, 23.349], [9.432, 8.296, 23.347], [7.603, 0.48, 20.075], [0.682, 7.005, 23.72], [4.183, 0.385, 22.25], [2.426, 7.042, 21.762], [4.4, 0.574, 20.06], [0.682, 1.756, 23.721], [5.967, 0.493, 17.961], [9.966, 1.972, 16.409], [0.86, 10.23, 18.282], [2.433, 1.794, 21.767], [0.371, 2.22, 18.362], [7.552, 4.319, 18.511], [2.432, 3.048, 23.35], [1.376, 6.79, 15.353], [8.503, 2.825, 17.639], [9.342, 1.739, 19.555], [5.933, 4.514, 21.957], [5.932, 7.04, 21.764], [6.036, 1.788, 19.641], [6.336, 5.991, 17.884], [0.69, 5.955, 20.175], [7.768, 3.04, 20.051], [7.683, 0.382, 22.248], [0.681, 5.634, 22.246], [0.5, 0.236, 16.339], [7.662, 5.712, 20.131], [7.682, 1.755, 23.718], [0.683, 0.384, 22.249], [8.559, 1.746, 15.068], [7.684, 5.631, 22.246], [9.435, 7.039, 21.764], [5.932, 8.297, 23.346], [2.433, 9.768, 21.958], [4.696, 6.166, 13.089], [0.92, 9.197, 14.42], [1.447, 7.582, 11.682], [8.046, 7.625, 15.216], [4.191, 5.941, 15.959], [6.622, 0.502, 14.884], [2.498, 2.862, 19.371], [2.784, 6.925, 16.329], [4.205, 3.479, 16.407], [7.613, 4.026, 14.969], [2.002, 6.159, 17.754], [0.09, 8.278, 18.633], [5.547, 8.462, 18.499], [2.649, 0.665, 17.799]]}, "structure_after_r2SCAN": {"cell_angstrom": [10.5, 10.5, 29.0], "elements": "Si O Si O O O O O O Si O O O O Si Si O Si O Si O O O O Si O Si Si O O Si O O Si Si Si O O O Si O Si O O O Si Si Si Si O O O O O O O O O O O Si Si O O Si O O Si O O O O Hf O O O O O O O O O O O Hf Hf Hf O Hf O O O O O Hf Hf O O Hf O Hf O O O Hf O O O O Hf Hf O O Hf O O O O Hf Hf O O Hf Hf O O Hf O O Hf O O O Hf Hf O O O Hf O Hf O Hf O Tl Tl O Al O Tl Tl Al Tl Tl O O O O", "tags": "11101010110010101110000110000110000010011010110111100110111000100001110011112122211211121222111221212222121122212221211121121112211112211221222211111111111111", "positions_angstrom": [[6.183, 9.809, 10.755], [10.226, 0.938, 10.195], [2.668, 8.681, 11.563], [9.895, 1.526, 6.152], [6.113, 2.647, 12.239], [2.95, 8.216, 5.43], [3.874, 8.293, 12.487], [3.954, 6.67, 8.855], [8.62, 1.997, 12.039], [9.809, 0.934, 11.786], [7.539, 0.433, 5.384], [5.524, 9.154, 5.355], [9.345, 9.931, 12.229], [8.316, 4.594, 7.796], [8.167, 8.88, 12.698], [4.426, 3.384, 8.678], [3.512, 1.878, 12.449], [7.24, 4.487, 8.987], [1.935, 2.108, 10.487], [0.412, 2.685, 6.695], [1.203, 8.597, 7.342], [1.874, 0.763, 8.32], [1.94, 2.366, 6.279], [7.464, 5.812, 9.942], [8.37, 5.95, 11.304], [10.326, 4.081, 6.13], [7.068, 9.426, 5.825], [8.041, 10.284, 8.425], [0.317, 2.795, 8.324], [5.543, 8.566, 9.954], [2.076, 1.29, 11.896], [9.375, 7.399, 7.376], [2.1, 6.208, 6.924], [9.219, 7.242, 5.758], [4.06, 9.236, 6.085], [2.875, 1.327, 7.13], [0.617, 1.494, 12.63], [3.12, 4.274, 8.35], [8.546, 5.795, 5.433], [7.562, 3.127, 11.623], [6.733, 9.505, 12.242], [1.636, 7.568, 6.152], [8.169, 7.38, 12.033], [5.764, 4.244, 8.325], [7.513, 3.242, 10.01], [4.814, 2.026, 11.458], [8.265, 1.59, 6.261], [4.204, 8.247, 9.095], [0.606, 6.852, 10.505], [4.515, 3.039, 10.249], [7.54, 10.21, 9.936], [0.289, 7.352, 5.225], [3.415, 0.221, 6.086], [9.962, 5.837, 11.045], [2.953, 8.784, 9.944], [9.588, 9.929, 8.089], [7.926, 4.627, 12.207], [5.169, 0.565, 10.846], [8.219, 8.774, 14.293], [7.849, 1.303, 7.84], [10.303, 8.498, 8.139], [2.657, 5.803, 8.399], [1.509, 5.965, 9.511], [7.112, 9.356, 7.457], [8.732, 4.411, 6.252], [4.313, 8.902, 7.636], [8.168, 8.371, 5.224], [0.915, 1.643, 9.313], [2.121, 10.191, 11.846], [10.402, 8.051, 9.672], [4.19, 2.051, 7.776], [7.878, 3.098, 5.759], [3.457, 9.871, 18.69], [1.976, 8.752, 19.5], [8.721, 5.515, 18.452], [5.902, 7.132, 15.087], [0.059, 4.052, 24.158], [5.13, 3.252, 18.846], [3.56, 4.052, 24.158], [0.06, 9.301, 24.158], [8.812, 1.643, 22.148], [8.571, 0.113, 18.477], [6.964, 8.511, 16.946], [7.06, 9.3, 24.157], [6.899, 9.552, 18.68], [5.015, 7.254, 16.852], [5.462, 6.821, 20.038], [3.561, 9.3, 24.158], [1.725, 6.84, 19.95], [5.311, 9.618, 22.338], [5.309, 1.645, 22.149], [8.811, 9.617, 22.337], [3.245, 8.406, 16.967], [3.557, 6.07, 20.382], [-0.445, 5.689, 16.837], [1.81, 8.15, 23.729], [3.557, 6.86, 24.096], [7.208, 8.067, 19.991], [8.811, 2.901, 23.731], [-0.178, 3.838, 16.324], [3.561, 5.486, 22.628], [7.062, 4.051, 24.159], [7.063, 6.859, 24.098], [3.562, 1.611, 24.105], [8.879, 6.84, 19.955], [1.81, 4.37, 22.34], [-0.171, 0.283, 20.516], [8.522, 6.258, 15.749], [8.811, 4.365, 22.336], [5.311, 2.9, 23.732], [8.811, 8.15, 23.729], [6.98, 0.345, 20.457], [0.06, 6.859, 24.102], [3.562, 0.238, 22.632], [1.805, 6.896, 22.144], [3.782, 0.439, 20.44], [0.061, 1.61, 24.104], [5.359, 0.381, 18.351], [9.471, 2.048, 16.751], [0.235, 10.124, 18.627], [1.812, 1.648, 22.15], [-0.234, 2.08, 18.758], [6.954, 4.196, 18.85], [1.81, 2.902, 23.733], [0.748, 6.994, 15.823], [7.914, 2.778, 17.886], [8.742, 1.572, 19.951], [5.312, 4.368, 22.34], [5.311, 6.894, 22.146], [5.417, 1.664, 20.02], [5.76, 5.893, 18.204], [0.083, 5.83, 20.547], [7.19, 2.896, 20.366], [7.062, 0.236, 22.631], [0.06, 5.487, 22.628], [-0.119, 0.218, 16.688], [7.041, 5.57, 20.496], [7.061, 1.609, 24.1], [0.062, 0.238, 22.632], [8.228, 1.891, 15.238], [7.063, 5.485, 22.629], [8.814, 6.893, 22.146], [5.31, 8.151, 23.728], [1.812, 9.622, 22.341], [4.458, 6.187, 13.232], [0.703, 9.392, 14.777], [1.442, 7.566, 11.688], [7.538, 7.658, 15.466], [3.614, 5.952, 16.259], [6.395, 0.492, 14.997], [1.894, 2.699, 19.774], [2.224, 6.94, 16.703], [3.446, 3.534, 16.861], [7.086, 4.078, 15.086], [1.478, 6.088, 18.106], [-0.524, 8.141, 18.98], [4.967, 8.33, 18.837], [2.037, 0.539, 18.168]]}, "run_times": ["melt and quench of 2 cells with the learned potential PET-MAD, 64 runs (158 atoms): 2,006 to 5,754 s each on 4 vCPUs (AMD EPYC, Intel Xeon).", "r²SCAN relaxation, 123 runs (158 atoms): 98 to 1,261 s each on 16 vCPUs (AMD EPYC, Intel Xeon).", "HSE06 single point, 4 runs (158 atoms): 378 to 661 s each on 16 vCPUs (AMD EPYC, Intel Xeon)."]}